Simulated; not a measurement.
{"formula": "C12H12Br2N4O3", "space_group": "P2_1", "property": "orbital make-up of the electronic states", "method": {"name": "r²SCAN+rVV10, with Löwdin's projections of the states", "program": "our DFT code", "known_error": "In our tests on 61 crystals, our DFT code and VASP agreed within 0.05 eV on a centre and 1 point on a share nine times in ten, but another choice of orbitals often changes a share by 10 to 60% of itself, and typically moves a centre by 0.1 eV, or by 0.3 for an early metal's d and 0.7 for a metal's p."}, "notes": ["Our DFT code projects the states on free atoms' orbitals, made orthogonal by Löwdin's method, and our own script averages over energy, so counts and shares are approximate.", "A shell's centre is the mean energy of the middle 80% of its filled states, over all its element's atoms, and its marks are the means around their 10% and 90% points. Its count includes its share of the bonds, so a formally empty shell has one too.", "Energies are from the valence-band top, and states are counted down to −12 eV. A shell may have gaps between its marks, so its centre is a mean and needn't be a level. Weight in a distant band can pull a mark far out, and the centre too.", "The shares of the highest filled and the lowest empty state are means over any states that are degenerate with them. Those within 0.3 eV can differ, since a flatter band nearby can outweigh that state.", "The rest of the states lies in shells that aren't named, such as most elements' outer s, or in no orbital, as between the atoms.", "These states are calculated without spin–orbit coupling, which would split Br 4p.", "The remaining notes are on the crystal's structure and ground state.", "In a crystal of molecules, the gap in r²SCAN+rVV10 was typically 35 to 45% narrower than by G₀W₀ in our tests."], "caution": "Some of these results are doubtful; see the notes after them.", "values": {"filled_shells": {"C 2p": {"electrons_per_atom": 2.5, "centre_eV": -5.52, "lower_mark_eV": -9.5, "upper_mark_eV": -1.6}, "H 1s": {"electrons_per_atom": 0.6, "centre_eV": -5.95, "lower_mark_eV": -9.8, "upper_mark_eV": -2.8}, "O 2p": {"electrons_per_atom": 4.7, "centre_eV": -3.41, "lower_mark_eV": -7.7, "upper_mark_eV": -0.9}, "N 2p": {"electrons_per_atom": 3.5, "centre_eV": -5.27, "lower_mark_eV": -10.1, "upper_mark_eV": -0.6}, "Br 4p": {"electrons_per_atom": 5.0, "centre_eV": -2.89, "lower_mark_eV": -6.1, "upper_mark_eV": -1.1}}, "shares_within_0.3_eV_of_the_valence_band_top_percent": {"C 2p": 59, "Br 4p": 27, "N 2p": 8, "O 2p": 4, "H 1s": 1, "the rest": 1}, "shares_within_0.3_eV_of_the_conduction_band_bottom_percent": {"C 2p": 59, "N 2p": 18, "O 2p": 11, "Br 4p": 3, "H 1s": 2, "the rest": 7}, "shares_of_the_highest_filled_state_percent": {"C 2p": 61, "Br 4p": 28, "N 2p": 6, "O 2p": 3, "H 1s": 1, "the rest": 1}, "shares_of_the_lowest_empty_state_percent": {"C 2p": 59, "N 2p": 18, "O 2p": 12, "Br 4p": 2, "H 1s": 2, "the rest": 6}}, "structure": {"cell": {"a": 6.567, "b": 8.172, "c": 12.75, "beta": 98.44}, "sites": [["C", "2a", 0.0256, 0.0111, 0.243], ["C", "2a", 0.0458, 0.6714, 0.7105], ["C", "2a", 0.1097, 0.7823, 0.8065], ["C", "2a", 0.0951, 0.5, 0.8704], ["C", "2a", 0.1709, 0.2216, 0.4679], ["C", "2a", 0.2167, 0.6634, 0.8895], ["C", "2a", 0.222, 0.2062, 0.8684], ["C", "2a", 0.2563, 0.3791, 0.214], ["C", "2a", 0.2731, 0.3348, 0.3258], ["C", "2a", 0.3599, 0.2953, 0.5002], ["C", "2a", 0.4258, 0.3658, 0.4104], ["C", "2a", 0.4455, 0.4498, 0.8788], ["H", "2a", 0.0008, 0.4054, 0.7086], ["H", "2a", 0.0545, 0.3882, 0.0781], ["H", "2a", 0.1726, 0.939, 0.0842], ["H", "2a", 0.178, 0.6518, 0.6692], ["H", "2a", 0.1337, 0.1783, 0.7907], ["H", "2a", 0.1904, 1.018, 0.24], ["H", "2a", 0.1362, 0.1631, 0.9301], ["H", "2a", 0.2132, 0.8806, 0.7891], ["H", "2a", 0.2157, 0.7073, 0.9704], ["H", "2a", 0.3698, 0.1435, 0.8744], ["H", "2a", 0.4362, 0.9361, 0.5925], ["H", "2a", 0.4575, 0.1918, 0.1063], ["O", "2a", 0.0311, 0.9749, 0.0524], ["O", "2a", 0.3914, 0.8726, 0.1202], ["O", "2a", 0.4011, 0.4397, 0.1755], ["N", "2a", 0.0728, 0.3451, 0.1543], ["N", "2a", 0.1172, 0.2481, 0.3622], ["N", "2a", 0.2597, 0.3796, 0.8797], ["N", "2a", 0.4221, 0.6158, 0.8724], ["Br", "2a", -0.0048, 0.1185, 0.5485], ["Br", "2a", 0.4869, 0.3104, 0.6409]], "relaxed_in": "r²SCAN+rVV10", "starting_structure": "a measured one from the Crystallography Open Database"}, "ground_state": {"method": "r²SCAN+rVV10", "program": "our DFT code", "energy_above_hull_meV_per_atom": 264, "magnetic_order": "none"}, "notes_on_the_results": {"notes": ["What a shell has below the lowest energy that is counted, as in the 2s bands of N, O and F, is left out, so its count can be short. That limit may run through a band here, so the marks and centres of N 2p may depend on it."]}, "run_times": {"this_property": ["Our DFT code, r²SCAN+rVV10 single point with density of states (66 atoms, 36 k-points, 315-point k-mesh for the density of states): 2.9 min on 16 vCPUs (AMD EPYC)."]}}